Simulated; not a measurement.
{"formula": "KPtPaSe3", "space_group": "Cmcm", "property": "magnetic ground state among collinear orders", "method": {"name": "r²SCAN+rVV10", "program": "dft", "known_error": "On compounds of Ce, Yb and the actinides in our tests, it told rightly whether a magnet has a net moment or is an antiferromagnet in 29 of 41, and gave moments to 30 of 43 that have no magnetic order. Its competing phases and elements may have used any of our builds. Put on one zero, their energies agreed within 0.13 meV per atom in nine of ten, but about one magnetic run in fifty ended in another state."}, "notes": ["The values leave out spin–orbit coupling.", "Few compounds of Pa have been made, so a missing competing phase is likelier than usual.", "The ground state's two gaps alone don't show whether spin–orbit coupling has inverted the bands.", "With spin–orbit coupling a gap in r²SCAN+rVV10 is usually too narrow, unless the bands are inverted, so it needn't be nearer the real one than the gap without."], "caution": "Some of these results are doubtful; see the notes after them.", "structure": {"cell": {"a": 4.045, "b": 14.624, "c": 10.287}, "sites": [["K", "4c", 0, 0.2474, 0.25], ["Pt", "4c", 0, 0.5284, 0.25], ["Pa", "4a", 0, 0, 0], ["Se", "4c", 0, 0.9229, 0.25], ["Se", "8f", 0, 0.368, 0.5535]], "relaxed_in": "r²SCAN+rVV10", "starting_structure": "a calculated one from the Alexandria database"}, "values": {"magnetic_order": "none", "kind_of_order_is_decided_in_this_method": true, "net_moment_μB_per_formula_unit": 0.0}, "ground_state": {"method": "r²SCAN+rVV10", "program": "dft", "energy_above_hull_meV_per_atom": 11}, "notes_on_the_results": {"notes": ["No moments survive from a start with parallel spins.", "In r²SCAN+rVV10, a gap as narrow as this crystal's is often half the real one, or less."]}}